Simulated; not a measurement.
{"formula": "Rb2CrBr4Cl2", "space_group": "Cmme", "property": "orbital make-up of the electronic states", "method": {"name": "r²SCAN+U+rVV10 (U = 1 eV on Cr), with Löwdin's projections of the states", "program": "our DFT code", "known_error": "In our tests on eleven compounds of Cr to Ni, VASP's U, which acts on other orbitals than our DFT code's, gave the d states 1 to 9 points more of the valence edge, in one made the lowest empty state another band's, and moved the d states' centre up by up to 0.4 eV and the anion's p down by up to 0.6 in the five where those were compared, while another choice of orbitals often changes a share by 10 to 60% of itself."}, "notes": ["Our DFT code projects the states on free atoms' orbitals, made orthogonal by Löwdin's method, and our own script averages over energy, so counts and shares are approximate.", "A shell's centre is the mean energy of the middle 80% of its filled states, over all its element's atoms, and its marks are the means around their 10% and 90% points. Its count includes its share of the bonds, so a formally empty shell has one too.", "Energies are from the valence-band top, and states are counted down to −17 eV. A shell may have gaps between its marks, so its centre is a mean and needn't be a level. Weight in a distant band can pull a mark far out, and the centre too.", "The U lowers the filled states of the shell that it acts on and raises the empty ones, so these figures depend on its size.", "The shares of the highest filled and the lowest empty state are means over any states that are degenerate with them. Those within 0.3 eV can differ, since a flatter band nearby can outweigh that state.", "The rest of the states lies in shells that aren't named, such as most elements' outer s, or in no orbital, as between the atoms. Most metals' empty p shells aren't projected on, so their neighbours' counts and shares take in part of that weight.", "These states are calculated without spin–orbit coupling, which would split Br 4p and Rb 4p.", "The remaining notes are on the crystal's structure and ground state.", "In our tests on five chlorides and bromides, the gap in r²SCAN with a U was up to 1.5 eV too narrow.", "r²SCAN+U+rVV10 can choose the wrong magnetic order, or give one to a crystal that really has none."], "caution": "The crystal's structure or ground state is in some doubt; see the notes after the results.", "values": {"filled_shells": {"Rb 4p": {"electrons_per_atom": 6.0, "centre_eV": -9.16, "lower_mark_eV": -9.2, "upper_mark_eV": -9.1}, "Cr 3d": {"electrons_per_atom": 4.6, "centre_eV": -2.14, "lower_mark_eV": -4.2, "upper_mark_eV": -0.5}, "Br 4p": {"electrons_per_atom": 5.4, "centre_eV": -1.71, "lower_mark_eV": -3.4, "upper_mark_eV": -0.4}, "Cl 3p": {"electrons_per_atom": 5.6, "centre_eV": -1.72, "lower_mark_eV": -3.2, "upper_mark_eV": -0.5}}, "shares_within_0.3_eV_of_the_valence_band_top_percent": {"Br 4p": 87, "Cl 3p": 8, "Cr 3d": 4, "the rest": 1}, "shares_within_0.3_eV_of_the_conduction_band_bottom_percent": {"Br 4p": 90, "Cr 3d": 8, "Cl 3p": 1, "the rest": 1}, "shares_of_the_highest_filled_state_percent": {"Br 4p": 91, "Cr 3d": 6, "Cl 3p": 2, "the rest": 1}, "shares_of_the_lowest_empty_state_percent": {"Br 4p": 92, "Cr 3d": 5, "Cl 3p": 1, "the rest": 1}}, "structure": {"cell": {"a": 9.763, "b": 10.902, "c": 9.697}, "sites": [["Rb", "4a", 0.25, 0, 0], ["Rb", "4b", 0.25, 0, 0.5], ["Cr", "4g", 0, 0.25, 0.2359], ["Br", "4g", 0, 0.25, 0.4956], ["Br", "4g", 0, 0.25, 0.9813], ["Br", "8n", 0.2458, 0.25, 0.7503], ["Cl", "8m", 0, 0.0341, 0.2399]], "relaxed_in": "r²SCAN+U+rVV10 (U = 1 eV on Cr)", "starting_structure": "a calculated one from the Alexandria database"}, "ground_state": {"method": "r²SCAN+U+rVV10", "program": "our DFT code", "energy_above_hull_meV_per_atom": 66, "magnetic_order": "antiferromagnetic"}, "notes_on_the_results": {"notes": ["The highest energy at which Rb 4p holds most of the states is −9.06 eV, and the next band begins 4.65 eV above that.", "The remaining notes are on the crystal's structure and ground state.", "The crystal's relaxation began in space group I4/mmm with 9 atoms in the primitive cell, and didn't keep that symmetry.", "The pattern of the opposed spins is in doubt, since the order that was lowest in rougher runs seems to lack a change of structure by which the ground state gained.", "Against the structure on which the magnetic orders were first compared, the lowest one's relaxation shifts atoms by up to 0.14 Å.", "The electrons with a U may settle in several states, and this is the lowest that a search found in this cell."]}, "run_times": {"this_property": ["Our DFT code, r²SCAN+U+rVV10 single point with density of states (36 atoms, 4×4×4 k-mesh, 7×7×7 k-mesh for the density of states, spin-polarised): 2.3 min on 16 vCPUs (AMD EPYC)."]}}